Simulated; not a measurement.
{"formula": "Ti3NbGa2C2", "space_group": "P3m1", "property": "electric field gradients and quadrupole couplings", "method": {"name": "r²SCAN", "program": "dft", "known_error": "In our tests on 74 crystals, 83 quadrupole couplings of various elements lay typically 10% from the measured ones, and within 25% four times in five, though small ones can be far off."}, "notes": ["The gradients are for atoms at rest. Vzz is the tensor's principal value of largest size. A coupling is the size of eQVzz/h, for the isotope's tabulated quadrupole moment Q (Stone, IAEA, INDC(NDS)-0833, 2021). A site's number counts its element's sites in the structure's order."], "caution": "Some of these results are doubtful; see the notes after them.", "structure": {"cell": {"a": 3.074, "c": 13.475}, "sites": [["Ti", "1a", 0, 0, 0], ["Ti", "1a", 0, 0, 0.3252], ["Ti", "1b", "1/3", "2/3", 0.4952], ["Nb", "1b", "1/3", "2/3", 0.8217], ["Ga", "1a", 0, 0, 0.6564], ["Ga", "1b", "1/3", "2/3", 0.1632], ["C", "1c", "2/3", "1/3", 0.4101], ["C", "1c", "2/3", "1/3", 0.917]], "relaxed_in": "r²SCAN", "starting_structure": "a calculated one from the Open Quantum Materials Database"}, "values": {"sites": {"Ti1": {"Vzz_1e21_V_per_m2": 1.47, "asymmetry": 0.0, "isotope": "49Ti", "quadrupole_coupling_size_MHz": 8.76, "highest_NQR_line_MHz": 1.88}, "Ti2": {"Vzz_1e21_V_per_m2": 1.92, "asymmetry": 0.0, "isotope": "49Ti", "quadrupole_coupling_size_MHz": 11.5, "highest_NQR_line_MHz": 2.46}, "Ti3": {"Vzz_1e21_V_per_m2": 2.1, "asymmetry": 0.0, "isotope": "49Ti", "quadrupole_coupling_size_MHz": 12.5, "highest_NQR_line_MHz": 2.68}, "Nb": {"Vzz_1e21_V_per_m2": 2.3, "asymmetry": 0.0, "isotope": "93Nb", "quadrupole_coupling_size_MHz": 17.8, "highest_NQR_line_MHz": 2.97}, "Ga1": {"Vzz_1e21_V_per_m2": -15.0, "asymmetry": 0.0, "Vzz_axis": "along c", "isotope": "69Ga", "quadrupole_coupling_size_MHz": 62.0, "highest_NQR_line_MHz": 31.0}, "Ga2": {"Vzz_1e21_V_per_m2": -15.7, "asymmetry": 0.0, "Vzz_axis": "along c", "isotope": "69Ga", "quadrupole_coupling_size_MHz": 64.8, "highest_NQR_line_MHz": 32.4}, "C1": {"Vzz_1e21_V_per_m2": 0.26, "asymmetry": 0.0}, "C2": {"Vzz_1e21_V_per_m2": 0.19, "asymmetry": 0.0}}}, "ground_state": {"method": "r²SCAN", "program": "dft", "energy_above_hull_meV_per_atom": 1, "magnetic_order": "none"}, "notes_on_the_results": {"notes": ["By Löwdin's projections, Ga1's p orbital along the axis of Vzz holds 1.04 electrons, and the two across it 0.64 each on average; Ga2's p orbital along the axis of Vzz holds 1.08 electrons, and the two across it 0.65 each on average. These counts move charge from anions to cations, so they compare only between sites with like neighbours, and to about 0.03 electron. In our tests such counts followed large changes of a gradient, but not always those of about 10%.", "At Ti1, Ti2, Ti3, Nb, C1 and C2, a coarser mesh of k-points may change the gradient by up to a quarter, or by 0.04 × 10²¹ V/m² where it is small."]}, "run_times": {"this_property": ["r²SCAN single point with electric field gradients (8 atoms, 4,374 k-points): 24 s on 16 vCPUs (AMD EPYC).", "r²SCAN single point with electric field gradients (8 atoms, 1,764 k-points): 56 s on 4 vCPUs (AMD EPYC).", "r²SCAN single point (8 atoms, 972 k-points): 29 s on 4 vCPUs (AMD EPYC).", "Together these used 12 vCPU-minutes."]}}